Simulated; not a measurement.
{"formula": "SrMg2Al2N4", "space_group": "Cm", "property": "band gap under pressure", "method": {"name": "r²SCAN, from cells of slightly less and more volume with the shape and atoms relaxed, at 0 K", "program": "dft", "known_error": "In our tests of r²SCAN on nine mostly stiff crystals without moments, the gap's dE/d ln V was on average 1.0 eV from the measured one and its dE/dP 7 meV per GPa, though a soft crystal's error per GPa can be many times that."}, "notes": ["The remaining notes are on the crystal's structure and ground state.", "The gap in r²SCAN is typically 20 to 30% too narrow, by our tests."], "caution": "The crystal's structure or ground state is in some doubt; see the notes after the results.", "values": {"gap_slope_with_pressure_meV_per_GPa": 45.6, "gap_slope_with_log_volume_eV": -6.3, "least_direct_gap_slope_with_log_volume_eV": -6.42, "hydrostatic_bulk_modulus_GPa": 138}, "structure": {"cell": {"a": 11.489, "b": 3.316, "c": 8.168, "beta": 134.59}, "sites": [["Sr", "2a", 0, 0, 0], ["Mg", "2a", 0.1788, 0, 0.5511], ["Mg", "2a", 0.6438, 0, 0.8252], ["Al", "2a", 0.3765, 0, 0.1855], ["Al", "2a", 0.8151, 0, 0.4577], ["N", "2a", 0.2653, 0, 0.871], ["N", "2a", 0.4005, 0, 0.6285], ["N", "2a", 0.5988, 0, 0.347], ["N", "2a", 0.7996, 0, 0.2108]], "relaxed_in": "r²SCAN", "starting_structure": "a calculated one, made by putting other elements into a structure from the Materials Project or the Crystallography Open Database and relaxing it with the learned potential PET-OMat"}, "ground_state": {"method": "r²SCAN", "program": "dft", "energy_above_hull_meV_per_atom": 14, "band_gap_eV": 3.09, "magnetic_order": "none"}, "notes_on_the_results": {"notes": ["With 2% less and more volume (steps of 0.02 in ln V), and the shape and atoms relaxed, the pressure changes by +2.88 and −2.65 GPa, which is a bulk modulus of 138 GPa. Each 1% of volume changes a by 0.35%, b by 0.31% and c by 0.35%, and the angles too.", "The r²SCAN gap changes by +126 meV when squeezed and by −126 meV when stretched, so dE/d ln V is −6.30 eV and dE/dP is 45.6 meV per GPa.", "The least direct gap changes by +128 meV when squeezed and by −129 meV when stretched, so its dE/d ln V is −6.42 eV and its dE/dP is 46.5 meV per GPa.", "The remaining notes are on the crystal's structure and ground state.", "The crystal lies 14 meV per atom above another structure of this formula, one from our own calculations in space group P4/m."]}, "run_times": {"this_property": ["r²SCAN relaxation in a fixed cell, 7 runs (9 atoms, 375 k-points): from 9 s (2 steps) to 19 s (4 steps) on 16 vCPUs (AMD EPYC), summing to 97 s.", "r²SCAN single point with band energies, 3 runs (9 atoms, 81 k-points, bands at 66 k-points): 8 to 9 s each on 4 vCPUs (AMD EPYC), summing to 26 s.", "Together these used 28 vCPU-minutes."]}}